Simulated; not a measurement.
{"formula": "Mg2PdH4", "space_group": "C2/c", "property": "refractive index and optical absorption", "method": {"name": "r²SCAN by independent particles, moved to HSE06's gap, without excitons, local fields, phonons or spin–orbit coupling", "program": "dft", "known_error": "In our tests on 54 crystals with direct gaps over 1.2 eV, it missed the refractive index measured below the gap by 3% on average, while Abbe numbers were about a quarter too high, and absorption near the edge was often only half the measured."}, "notes": ["The onsets share the error of HSE06's gap. In our tests on nine compounds of Pd, Pt or Ir without moments, none an oxide, fluoride or chloride, HSE06 missed the measured gap by 0.3 eV on average, either way.", "Coordinates of k are in the reciprocal axes of the conventional cell.", "The remaining notes are on the crystal's structure and ground state.", "The gap in r²SCAN is typically 20 to 30% too narrow, by our tests."], "caution": "Some of these results are doubtful; see the notes after them.", "values": {"refractive_index_at_long_wavelengths": 2.45, "electronic_permittivity": 6.02, "refractive_index_at_589_nm": 2.68, "refractive_index_at_589_nm_by_polarisation": {"along b": 2.6, "at 33° from c": 2.65, "at 57° from a": 2.77}, "birefringence_at_long_wavelengths": 0.107, "birefringence_at_589_nm": 0.165, "abbe_number": null, "onset_of_direct_absorption_at_1_per_μm_eV": 2.87, "onset_above_band_gap_eV": 0.42, "onset_of_direct_absorption_at_10_per_μm_eV": 3.09, "direct_absorption_at_589_nm_per_μm": 0, "efficiency_of_an_ideal_solar_cell_0.5_μm_thick_by_direct_absorption_percent": 5.1}, "structure": {"cell": {"a": 15.144, "b": 6.547, "c": 6.758, "beta": 114.21}, "sites": [["Mg", "4e", 0, 0.0335, 0.25], ["Mg", "4e", 0, 0.5399, 0.25], ["Mg", "8f", 0.2341, 0.5066, 0.9197], ["Pd", "8f", 0.1223, 0.2739, 0.5711], ["H", "8f", 0.014, 0.1993, 0.5772], ["H", "8f", 0.123, 0.4714, 0.0515], ["H", "8f", 0.1381, 0.1354, 0.3757], ["H", "8f", 0.2213, 0.2067, 0.8077]], "relaxed_in": "r²SCAN", "starting_structure": "a guess, made by putting other elements into another crystal's structure, and relaxing or resizing it with learned potentials"}, "ground_state": {"method": "r²SCAN", "program": "dft", "energy_above_hull_meV_per_atom": 28, "magnetic_order": "none"}, "notes_on_the_results": {"notes": ["Every transition is moved up by 0.44 eV, which makes the least direct gap 2.84 eV, as in HSE06. The band gap in HSE06 is 2.45 eV, and without phonons nothing is absorbed between the two.", "The transition across r²SCAN's least direct gap, at a point near k = (0.3, 0, 0.2), is weak: its Kane energy 2|p|²/m is 0.04 eV, as a mean over polarisations. The first transition at that point whose mean Kane energy is 1 eV or more lies 1.09 eV higher.", "Some polarisation reaches 1 per μm at 2.86 eV, and at 2.96 eV all of them do, a spread of 0.10 eV. The first polarisation lies at 52° from a and the last at 15° from c, 77° apart.", "Up to 10 eV, the mean ε₂, smoothed by 0.1 eV, has peaks of 9.7 at 4.8 eV and 3.7 at 9.0 eV.", "The mean index rises by 0.2239 from 656 to 486 nm, for an Abbe number of 7.5, which doesn't count, since with phonons the crystal would absorb some of that light across its indirect gap.", "Sunlight (AM1.5G) offers 6.8 mA/cm² above the band gap of 2.45 eV, of which a film 500 nm thick on a mirror, with no reflection at its front, absorbs 2.6 by direct transitions. With only the radiative loss of a perfect absorber with that gap, a film's efficiency would be 5.1%. With so indirect a gap a real film also absorbs with a phonon's help, as silicon does, and could be far more efficient."]}, "run_times": {"this_property": ["HSE06 single point with band energies (28 atoms, 32 k-points, bands at 7 k-points): 43 s on 16 vCPUs (Intel Xeon).", "r²SCAN single point with independent-particle optics (28 atoms, 48 k-points, 176 bands, k·p interpolation between the k-points): 2.1 min on 4 vCPUs (Intel Xeon).", "r²SCAN single point with independent-particle optics (28 atoms, 48 k-points, 1 k-point for the optics, 58 empty bands): 38 s on 4 vCPUs (Intel Xeon).", "Together these used 22 vCPU-minutes."]}}